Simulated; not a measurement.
{"formula": "Cs3Sb", "space_group": "P6_3/mmc", "property": "orbital make-up of the electronic states", "method": {"name": "r²SCAN+rVV10, with Löwdin's projections of the states", "program": "our DFT code", "known_error": "In our tests on 61 crystals, our DFT code and VASP agreed within 0.05 eV on a centre and 1 point on a share nine times in ten, but another choice of orbitals often changes a share by 10 to 60% of itself, and typically moves a centre by 0.1 eV, or by 0.3 for an early metal's d and 0.7 for a metal's p."}, "notes": ["Our DFT code projects the states on free atoms' orbitals, made orthogonal by Löwdin's method, and our own script averages over energy, so counts and shares are approximate.", "A shell's centre is the mean energy of the middle 80% of its filled states, over all its element's atoms, and its marks are the means around their 10% and 90% points. Its count includes its share of the bonds, so a formally empty shell has one too.", "Energies are from the valence-band top, and states are counted down to −17 eV. A shell may have gaps between its marks, so its centre is a mean and needn't be a level. Weight in a distant band can pull a mark far out, and the centre too.", "The shares of the highest filled and the lowest empty state are means over any states that are degenerate with them. Those within 0.3 eV can differ, since a flatter band nearby can outweigh that state.", "The empty d shell of Cs isn't projected on, so the other atoms' shares take in part of that weight.", "These states are calculated without spin–orbit coupling, which would split Cs 5p and Sb 5p."], "caution": "Some of these results are doubtful; see the notes after them.", "values": {"filled_shells": {"Cs 5p": {"electrons_per_atom": 6.0, "centre_eV": -10.01, "lower_mark_eV": -10.5, "upper_mark_eV": -9.6}, "Sb 5s": {"electrons_per_atom": 1.8, "centre_eV": -7.2, "lower_mark_eV": -7.8, "upper_mark_eV": -7.1}, "Sb 5p": {"electrons_per_atom": 4.8, "centre_eV": -0.43, "lower_mark_eV": -0.8, "upper_mark_eV": -0.1}}, "shares_within_0.3_eV_of_the_valence_band_top_percent": {"Sb 5p": 87, "the rest": 13}, "shares_within_0.3_eV_of_the_conduction_band_bottom_percent": {"Sb 5s": 13, "Sb 5p": 11, "the rest": 76}, "shares_of_the_highest_filled_state_percent": {"Sb 5p": 92, "the rest": 8}, "shares_of_the_lowest_empty_state_percent": {"Sb 5s": 16, "the rest": 84}}, "structure": {"cell": {"a": 6.547, "c": 11.599}, "sites": [["Cs", "2b", 0, 0, 0.25], ["Cs", "4f", "1/3", "2/3", 0.5843], ["Sb", "2c", "1/3", "2/3", 0.25]], "relaxed_in": "r²SCAN+rVV10", "starting_structure": "a calculated one from the Open Quantum Materials Database"}, "ground_state": {"method": "r²SCAN+rVV10", "program": "our DFT code", "energy_above_hull_meV_per_atom": 29, "magnetic_order": "none"}, "notes_on_the_results": {"notes": ["The highest energy at which Cs 5p holds most of the states is −9.53 eV, and the next band begins 2.05 eV above that.", "The rest of the states lies in shells that aren't named, such as most elements' outer s, or in no orbital, as between the atoms. At the conduction-band bottom it is so large that the named shells are a poor description. Most metals' empty p shells aren't projected on, so their neighbours' counts and shares take in part of that weight.", "The remaining notes are on the crystal's structure and ground state.", "The crystal lies 29 meV per atom above another structure of this formula, one from our own calculations in space group Pmmn.", "Another structure of this formula, one from the Materials Project in space group Fm-3m, lies 23 meV per atom below the crystal.", "In r²SCAN+rVV10, a gap as narrow as this crystal's is often half the real one, or less."]}, "run_times": {"this_property": ["Our DFT code, r²SCAN+rVV10 single point with density of states (8 atoms, 75 k-points, 500-point k-mesh for the density of states): 16 s on 16 vCPUs (Intel Xeon)."]}}